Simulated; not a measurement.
{"film": "amorphous InGaZnO₄ (cooled at 270 K/ps)", "defect": "an oxygen vacancy", "method": "Plane-wave PAW DFT in VASP 6.6.1, with the potentials In_d, Ga_d_GW, Zn, O and H, at 450 eV, in a periodic amorphous cell of about 72 metal atoms, made self-consistent at the one k-point (¼, ¼, ¼). Each run begins with a rough one in PBEsol, which in a charged cell gives a BRMIX warning, as it starts from neutral atoms. Every run is a single point at a structure that r²SCAN relaxed in our DFT code, in a cell that a learned potential had quenched. A defect's structure is a minimum from a search about one site. It needn't be the lowest there, nor its charge the stable one. The cell has one defect for about 100 O, and a uniform background cancels any charge. Its O are matched to the perfect film's by the least movement, which also names any vacant site, and a distance from the defect is from the nearest of that site and its H. r²SCAN and LAK are meta-GGAs, and HSE06 is a screened hybrid. A shift is a core electron's binding energy, as XPS sees it, less its element's mean in the perfect cell. An initial-state shift has no hole, and is that of the depth of r²SCAN's 1s level, for the metals too. A shift with the hole comes from the cost in total energy of taking an electron from one atom's O 1s, In 3d, Ga 2p or Zn 2p shell and out of the cell, while the valence electrons relax, without spin, and the atoms and the other core electrons are held. That cost less the 1s level's depth is set against its mean over eight O, or two atoms of that metal, drawn at random from the perfect cell, and the difference is added to the initial-state shift. A defect's cell is aligned with the perfect one on the levels of the half of the atoms that lie furthest from the defect. The atoms described are any hydroxyl's O, the nearest metal to any H on metal and, where electrons are trapped, the nearby metal or pair of metals whose spheres gain most s electrons in r²SCAN. Beside an H, those must also match the metals that hold the electrons in our DFT code. If that leaves no O or no metal, the most changed one is added, which is that within 4 Å whose 1s level the defect moves most, up or down. In, Ga and Zn count as bonded to O within 2.65, 2.35 and 2.5 Å, and to H within 2.45, 2.2 and 2.25, and H to O within 1.3.", "film's_making": "The film is modelled by 8 cubic, periodic and stoichiometric cells of 168 atoms, with no surface and no hydrogen of their own. A learned potential cooled each from a melt, at 270 K/ps from 1,900 to 700 K, at no pressure. r²SCAN relaxed the cells to zero pressure, though a cube keeps a shear stress of about 1 GPa, and aged them: it put a vacancy (neutral, and +2) or a proton at each O, or a hydride beside each metal atom, relaxed, undid that and relaxed again, and kept any form that was over 0.04 eV lower with no O–O or metal–metal bond. A wider search can still find lower ones. A sputtered or ALD film isn't made so, and its structure may differ.", "known_errors": "An initial-state shift can have the wrong sign beside a defect: in our first 450 or so defects, r²SCAN's hole added 0.4 to 1.0 eV at a hydroxyl, and took 0.3 to 1.0 eV from a metal with trapped electrons, 0.2 ± 0.1 from a hydride's metal and 0.1 ± 0.2 from an O beside a vacancy. Beside a charged defect that was alone, with no free carriers, the shifts would be roughly 0.2 eV higher for each positive charge and lower for each negative one, which can be 100% of them, and that isn't added. The few drawn atoms leave the zero of the shifts with a hole unsure by about 0.04 eV, or 8% of a shift of 0.5 eV. In five defects' cells, a cutoff of 600 eV or four k-points moved r²SCAN's shifts by at most 0.01 eV, or 2% of their mean size. Between gases, such shifts were within about 5% of those of PySCF with all electrons, though each metal had only two or three gases. No larger cell was tried, and no second code has repeated a film.", "lab_check": "Against hydroxyls' measured O 1s shifts in eight crystalline hydroxides and oxyhydroxides, r²SCAN's were 14% (0.16 eV) off on average, mostly too small, which passes our bar of 25%. LAK's and HSE06's were 12% off. In amorphous InGaZnO₄, ZnGa₂O₄ and ZnAl₂O₄, seven separations of O 1s from a metal's line, less the same in that metal's own oxide, were 92% (0.23 eV) off in r²SCAN, which misses that bar, though the sources themselves scatter by 0.1 to 0.3 eV. The shifts of metal–metal bonds in GaSe and InSe had the right sign and were 33% too small, but are too few for a test. No shift at a vacancy or a hydride was checked.", "series": "XPS shifts: oxygen vacancies in amorphous InGaZnO₄ (cooled at 270 K/ps)", "cell": {"name": "cell 6, site 100", "atoms_with_no_defect": "In24 Ga24 Zn24 O96", "side_Å": 12.91, "film's_density_g/cm³": 5.75}, "charge": "+2", "metals_about_the_vacant_site_in_the_perfect_film": "In2Zn2", "atoms_within_4_Å_of_the_defect_or_described_below,_by_their_numbers_in_this_cell,_xyz_in_Å": "the vacant site: 0.00 0.00 0.00; O 163: -0.07 -1.35 1.77; In 7: 2.14 -0.14 -0.98; Zn 55: -1.28 0.04 1.98; In 3: -0.14 -2.37 -0.06; O 136: -2.35 0.27 0.36; O 121: 0.89 1.83 -1.38; Zn 64: -0.29 2.52 0.16; O 97: 2.48 0.70 0.88; O 154: -1.71 -1.80 -1.24; O 146: 2.03 -1.95 0.29; O 108: 0.82 -0.57 -2.71; O 93: -0.40 1.91 2.14; Zn 68: 1.46 1.40 2.42; Ga 37: -3.27 -1.10 -0.53; In 17: 1.83 -1.68 2.48; Zn 50: -1.99 -0.75 -2.88; Ga 25: -3.17 1.88 0.48; In 9: 0.41 1.42 -3.48; O 109: -2.11 3.25 -0.13; O 91: 0.67 -3.45 -1.70", "atoms": [{"line": "O 1s of atom 93", "is": "the most changed O within 4 Å", "neighbours_(and_how_many_O_each_metal_has)": "Ga at 1.92 Å (4 O), Zn at 1.96 Å (4 O), Zn at 2.07 Å (4 O), Zn at 2.08 Å (4 O)", "from_the_defect_Å": 2.9, "in_the_perfect_film": "Ga at 1.87 Å (4 O), Zn at 1.95 Å (4 O), Zn at 2.01 Å (5 O), Zn at 2.43 Å (5 O)", "moved_from_there_Å": 0.07, "initial-state_shift_in_r²SCAN_eV": 0.95, "of_which_the_change_from_the_perfect_film_eV": 0.67, "shift_with_the_hole_eV": {"r²SCAN": 0.86, "LAK": 0.87, "HSE06": 0.89}}, {"line": "Zn 2p of atom 64", "is": "the most changed metal within 4 Å", "neighbours": "O at 1.97, 2.01, 2.06 and 2.08 Å; nearest metal Ga at 2.84 Å", "from_the_defect_Å": 2.54, "in_the_perfect_film": "O at 2.00, 2.03, 2.06, 2.19 and 2.43 Å; nearest metal Zn at 2.92 Å", "moved_from_there_Å": 0.63, "initial-state_shift_in_r²SCAN_eV": 0.72, "of_which_the_change_from_the_perfect_film_eV": 0.37, "shift_with_the_hole_eV": {"r²SCAN": 0.77, "LAK": 0.86, "HSE06": 0.83}}], "other_atoms_within_4_Å": {"columns": "the atom (and its neighbours), its distance from the defect in Å, its initial-state shift in r²SCAN, and the change in that from the perfect film, in eV", "rows": ["O 163 (In2Zn, was In2Zn2) 2.23 -0.17 -0.18", "In 7 (5 O, was 6 O) 2.36 0.57 0.28", "Zn 55 (4 O, was 5 O) 2.36 -0.19 0.18", "In 3 (5 O, was 6 O) 2.37 0.00 -0.07", "O 136 (Ga2Zn) 2.39 0.16 0.40", "O 121 (In2GaZn) 2.46 0.60 0.61", "O 97 (InGaZn) 2.72 -0.21 -0.16", "O 154 (InGaZn) 2.78 -0.31 0.10", "O 146 (In3Zn) 2.83 0.47 0.04", "O 108 (In3Zn) 2.89 0.12 0.40", "Zn 68 (4 O) 3.15 0.23 0.22", "Ga 37 (4 O) 3.49 -0.12 0.15", "In 17 (5 O) 3.51 0.58 0.01", "Zn 50 (4 O) 3.58 0.01 -0.06", "Ga 25 (4 O) 3.72 -0.05 0.16", "In 9 (5 O) 3.78 0.04 0.34", "O 109 (Ga2Zn2) 3.88 0.46 0.07", "O 91 (In2Ga) 3.90 0.05 -0.05"]}, "initial-state_shifts_in_r²SCAN_of_the_cell's_95_O": {"mean_change_from_the_perfect_film_of_the_10_within_4_Å_eV": 0.19, "greatest_eV": {"here": 0.95, "at_the_same_sites_in_the_perfect_film": 0.85}, "number_over_+0.8_eV": {"here": 2, "at_the_same_sites_in_the_perfect_film": 1}}, "rough_addition_to_the_shifts_beside_the_defect_if_it_were_alone,_with_no_background_or_free_carriers,_as_a_point_charge_in_the_film's_calculated_static_permittivity_eV": 0.42, "mean_seconds_for_one_hole_on_16_vCPUs,_with_the_last_two_starting_from_r²SCAN's_orbitals": {"the start in PBEsol": 292, "r²SCAN": 517, "LAK": 560, "HSE06": 3026}, "run_times": ["r²SCAN ground state, with core levels and field gradients, in VASP, 2 runs (167 to 168 atoms): 670 to 866 s each on 16 vCPUs (AMD EPYC, Intel Xeon).", "single points with a core hole in r²SCAN, then LAK, then HSE06, in VASP, 2 runs (167 atoms): 4,056 to 4,738 s each on 16 vCPUs (AMD EPYC).", "LAK ground state, with core levels and field gradients, in VASP (167 atoms): 957 s on 16 vCPUs (AMD EPYC).", "HSE06 ground state, with core levels and field gradients, in VASP (167 atoms): 3,706 s on 16 vCPUs (AMD EPYC)."]}